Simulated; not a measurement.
{"formula": "NaScO2", "space_group": "R-3m", "property": "band gap under pressure", "method": {"name": "r²SCAN, from cells of slightly less and more volume with the shape and atoms relaxed, at 0 K", "program": "dft", "known_error": "In our tests of r²SCAN on nine mostly stiff crystals without moments, the gap's dE/d ln V was on average 1.0 eV from the measured one and its dE/dP 7 meV per GPa, though a soft crystal's error per GPa can be many times that."}, "notes": ["The remaining notes are on the crystal's structure and ground state.", "The gap in r²SCAN is typically 20 to 30% too narrow, by our tests."], "caution": "Some of these results are doubtful; see the notes after them.", "structure": {"cell": {"a": 3.156, "c": 16.187}, "sites": [["Na", "3a", 0, 0, 0], ["Sc", "3b", 0, 0, 0.5], ["O", "6c", 0, 0, 0.2349]], "relaxed_in": "r²SCAN", "starting_structure": "a measured one from the Crystallography Open Database"}, "values": {"gap_slope_with_pressure_meV_per_GPa": 2.3, "gap_slope_with_log_volume_eV": -0.25, "least_direct_gap_slope_with_log_volume_eV": -0.92, "hydrostatic_bulk_modulus_GPa": 111}, "ground_state": {"method": "r²SCAN", "program": "dft", "energy_above_hull_meV_per_atom": 0, "band_gap_eV": 4.59, "magnetic_order": "none"}, "notes_on_the_results": {"notes": ["With 2% less and more volume (steps of 0.02 in ln V), and the shape and atoms relaxed, the pressure changes by +2.31 and −2.12 GPa, which is a bulk modulus of 111 GPa. Each 1% of volume changes a by 0.25% and c by 0.49%.", "The r²SCAN gap changes by +4 meV when squeezed and by −6 meV when stretched, so dE/d ln V is −0.25 eV and dE/dP is 2.3 meV per GPa.", "The least direct gap changes by +17 meV when squeezed and by −19 meV when stretched, so its dE/d ln V is −0.92 eV and its dE/dP is 8.2 meV per GPa.", "A slope of under 1 eV in the volume is within the method's error, so even its sign is unsure.", "The remaining notes are on the crystal's structure and ground state.", "Learned potentials relaxed some other structures of this formula and put them higher, and DFT didn't calculate them, so one may still be lower."]}, "run_times": {"this_property": ["r²SCAN relaxation in a fixed cell, 5 runs (4 atoms, 864 k-points): from 5 s (1 step) to 10 s (3 steps) on 4 vCPUs (AMD EPYC), summing to 37 s.", "r²SCAN single point with band energies, 3 runs (4 atoms, bands at 51 k-points): from 5 s to 7 s (both of those: 196 k-points) on 4 vCPUs (AMD EPYC), summing to 18 s.", "Together these used 3.7 vCPU-minutes."]}}